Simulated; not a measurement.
{"material": "amorphous Ti₆₈La₃₂ oxide", "nominal_atomic_percent": {"La": 11.27, "O": 64.79, "Ti": 23.94}, "how_its_cells_were_made": "The learned potential PET-MAD-S 1.6 cooled 6 melts of about 100 atoms (starting temperature 3200 to 3800 K) at 70 to 84 K/ps, with its pressure corrected to DFT's, to 45% of their starting temperature, and then to 300 K in a few ps. VASP, in r²SCAN+rVV10 without spin, then relaxed each glass's atoms and volume at 0 K. Springs kept the hot anions from pairing. So fast a quench leaves more disorder than a real glass has, and the composition may really crystallise or unmix.", "cell": "Number 6 of 6. One cell's values scatter about the glass's.", "atoms_in_the_cell": {"La": 12, "O": 66, "Ti": 24}, "structure": {"method": "A learned potential's quench, last relaxed in r²SCAN+rVV10 by our DFT code.", "cubic_cell_side_angstrom": 10.972, "positions_angstrom": {"La": [[1.44, 8.0, 4.04], [3.46, 2.18, 6.04], [10.85, 7.04, 9.24], [1.71, 10.09, 7.62], [5.19, 6.58, 1.43], [1.23, 1.78, 1.76], [5.19, 2.3, 1.66], [9.23, 4.58, 6.6], [8.13, 9.15, 8.11], [3.98, 4.26, 9.39], [3.79, 10.21, 2.96], [7.44, 1.02, 5.05]], "O": [[3.16, 3.45, 2.27], [1.03, 6.14, 2.87], [10.52, 9.22, 4.64], [2.19, 5.83, 5.23], [8.46, 10.25, 3.58], [7.32, 7.92, 3.38], [7.28, 2.26, 8.78], [0.47, 0.85, 6.34], [4.94, 2.86, 7.77], [9.59, 8.78, 10.42], [5.37, 8.86, 1.79], [4.44, 7.84, 10.28], [9.78, 6.44, 4.35], [8.55, 6.37, 8.43], [7.44, 3.64, 5.34], [0.47, 1.01, 8.87], [10.36, 2.61, 10.96], [3.89, 9.05, 7.82], [7.6, 6.51, 0.68], [10.55, 9.59, 8.43], [8.13, 8.07, 5.82], [1.78, 2.11, 4.31], [3.42, 6.28, 7.92], [4.17, 7.91, 5.05], [8.55, 0.07, 6.9], [10.22, 6.43, 0.44], [10.28, 1.23, 3.44], [3.32, 0.89, 1.49], [8.62, 4.45, 10.35], [6.72, 7.91, 9.63], [7.57, 2.55, 0.69], [1.25, 10.31, 3.03], [0.62, 4.69, 9.91], [9.89, 8.42, 2.35], [1.7, 10.49, 10.44], [4.2, 10.2, 10.78], [1.38, 7.98, 6.53], [2.66, 8.42, 1.62], [3.43, 0.72, 8.45], [6.06, 0.31, 2.56], [5.97, 8.2, 6.99], [10.46, 10.83, 1.04], [9.11, 0.6, 9.59], [0.21, 5.62, 7.34], [2.02, 3.35, 7.85], [6.32, 4.37, 2.56], [2.18, 2.43, 10.43], [9.15, 4.6, 2.06], [0.64, 4.1, 1.74], [5.92, 9.71, 4.72], [5.99, 6.08, 4.74], [6.37, 10.51, 9.39], [6.02, 4.77, 10.9], [1.84, 8.02, 9.59], [4.86, 1.9, 10.26], [5.65, 0.42, 6.82], [9.43, 2.24, 6.02], [5.8, 5.79, 8.54], [10.72, 3.93, 4.62], [3.22, 5.48, 0.44], [3.31, 10.59, 5.53], [5.41, 2.27, 4.26], [3.65, 6.0, 3.07], [7.56, 9.42, 0.82], [4.38, 4.33, 5.43], [9.91, 2.94, 8.39]], "Ti": [[8.6, 2.4, 10.06], [1.82, 6.3, 6.9], [4.76, 9.84, 6.32], [0.09, 2.01, 4.88], [10.52, 5.11, 3.27], [9.03, 7.81, 0.86], [4.01, 6.07, 4.83], [2.4, 4.99, 1.94], [7.24, 6.03, 9.65], [5.92, 9.35, 10.67], [10.6, 10.59, 10.13], [10.42, 4.46, 0.31], [10.41, 10.36, 2.86], [0.84, 2.9, 9.12], [3.21, 0.81, 10.23], [9.92, 1.15, 7.49], [2.79, 8.84, 10.86], [5.99, 4.03, 4.45], [6.37, 7.86, 5.1], [5.67, 1.42, 8.57], [6.97, 9.71, 2.52], [9.09, 8.18, 4.25], [4.8, 7.49, 8.4], [7.56, 4.38, 1.08]]}}, "density": {"method": "The volume that VASP's r²SCAN+rVV10 gave after the learned potential's quench.", "known_error": "It was 4% from the measured density (root mean square) in 45 oxide glasses and dense films.", "g_per_cm3": 4.87}, "thermal_conductivity": {"method": "Calculated by the harmonic theory of Allen and Feldman, in r²SCAN+rVV10 without spin, by our plane-wave PAW DFT code. That relaxed the cell's atoms again at its volume, to 0.003 eV/Å, and found its force constants by perturbation theory, at 500 eV and Γ. They were interpolated to 4×4×4 wavevectors, with the long-ranged forces of the Born charges. A mode's diffusivity sums its couplings to the others by the heat flux, and we gave that sum's delta function a Gaussian's standard deviation of 1.1 meV, which is four spacings of the lower half of the modes. The modes have Bose–Einstein statistics, and the structure is frozen at every temperature. Anharmonicity, the long free paths of sound waves, any electrons' heat and a film's interfaces are left out.", "known_error": "It usually reads low, and it failed its check on films. For about 55 bulk oxide glasses at room temperature, it gave a median 0.8 of the measured value, and 0.65 to 1.1 for eight in ten. About a quarter of those were measured as diffusivities, which we multiplied by our own heat capacities. For 19 oxide and nitride films the median was 0.8 too, but that range was 0.5 to 1.6, and it predicted the changes between one laboratory's films no better than assuming none. In–Zn and In–Ga–Zn oxides read 0.45 to 0.75, and no oxide of Hf or Zr could be checked. Other temperatures are nearly unchecked, and the cold values can be much lower still, as Si₃N₄'s was at 100 K.", "at_300_k_w_per_m_k": 0.885, "along_x_y_and_z_at_300_k_w_per_m_k": [0.914, 0.884, 0.858], "by_temperature_w_per_m_k": {"100 K": 0.415, "150 K": 0.591, "200 K": 0.722, "250 K": 0.817, "300 K": 0.885, "400 K": 0.972, "500 K": 1.02, "600 K": 1.05}}, "dielectric_response": {"method": "Perturbation theory in r²SCAN+rVV10 by our DFT code, on a shifted 2×2×2 mesh, with the ions' part from the harmonic modes at Γ. One soft mode can dominate that part in a cell.", "known_error": "These weren't themselves checked against measurements. In 356 oxide cells both constants were a median 2% above those of a method in VASP, whose static constant erred by about 25% against measured oxides. That one was 1.6 to 1.8 times too high for five of nine films with much La or Zr, and only 0.4 to 0.6 of the four highest measured constants, those of Nb₂O₅, SrTa₂O₆, LaLuO₃ and a bismuth borate.", "electronic_dielectric_constant": 4.85, "static_dielectric_constant": 25.5, "mean_born_charges_e": {"La": 4.43, "O": -2.54, "Ti": 4.78}}, "run_times": ["r²SCAN+rVV10 relaxation, perturbation theory with a field and Allen–Feldman sums in our DFT code (102 atoms): 671 s on 16 vCPUs (AMD EPYC)."]}